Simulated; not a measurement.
{"formula": "BaSr2PbCl8", "space_group": "Pmmm", "property": "band gap", "method": {"name": "HSE06, without phonons or spin–orbit coupling, but for the values that name the coupling", "program": "dft", "known_error": "In our tests on ten halides of Tl or Pb, HSE06 without spin–orbit coupling missed the measured gap by 0.3 eV on average, either way."}, "notes": ["The change that spin–orbit coupling makes to the gap is from HSE06 made self-consistent with it.", "In our tests on five halides of Tl or Pb, HSE06's gap with the coupling was 0.4 to 1.0 eV narrower than the measured one.", "Coordinates of k are in the reciprocal axes of the conventional cell."], "values": {"band_gap_eV": 5.43, "gap_type": "direct", "valence_top_at": "zone-boundary point k = (0, 0.5, 0.5)", "conduction_bottom_at": "zone-boundary point k = (0, 0.5, 0.5)", "least_direct_gap_eV": 5.43, "band_gap_with_spin_orbit_eV": 4.55, "gap_type_with_spin_orbit": "indirect", "least_direct_gap_with_spin_orbit_eV": 4.65}, "structure": {"cell": {"a": 4.99, "b": 7.051, "c": 9.909}, "sites": [["Ba", "1a", 0, 0, 0], ["Sr", "2t", 0.5, 0.5, 0.255], ["Pb", "1c", 0, 0, 0.5], ["Cl", "2o", 0.5, 0.262, 0], ["Cl", "2p", 0.5, 0.2476, 0.5], ["Cl", "4u", 0, 0.2562, 0.2579]], "relaxed_in": "r²SCAN+rVV10", "starting_structure": "a calculated one from the Alexandria database"}, "ground_state": {"method": "r²SCAN+rVV10", "program": "dft", "energy_above_hull_meV_per_atom": 23, "band_gap_eV": 4.78, "band_gap_with_spin_orbit_eV": 3.9, "magnetic_order": "none"}, "notes_on_the_results": {"notes": ["The conduction bands are as low at the zone-boundary point k = (0, 0.5, 0), to within 0.01 eV."]}, "run_times": {"this_property": ["HSE06 single point with band energies, 2 runs (12 atoms): 11 s (18 k-points, bands at 3 k-points) and 15 s (16 k-points, bands at 6 k-points) on 16 vCPUs (Intel Xeon).", "HSE06+SOC single point with band energies (12 atoms, 18 k-points, bands at 3 k-points): 71 s on 16 vCPUs (Intel Xeon).", "Together these used 26 vCPU-minutes."]}}